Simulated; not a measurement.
{"formula": "MgZn7O8", "space_group": "Cm", "property": "core-level shift in X-ray photoemission", "of": {"line": "Mg 2p", "reference": "magnesium, in space group 194"}, "method": {"name": "r²SCAN without spin–orbit coupling, with a core electron taken out of one atom in a supercell of 64 atoms, and the valence electrons relaxed (ΔSCF). Our own script subtracts the reference crystal's result", "program": "VASP 6.6.1, with our DFT code and pydefect 0.10.1 for a charged supercell's images", "known_error": "In our tests on 16 lines of oxides with a gap, 11 shifts were 0.4 to 1.5 eV above the measured ones, by 1.1 on average, and the others, which were Ti's and those of the narrow-gap Bi₂O₂Se, were up to 0.8 below them."}, "notes": ["The hole leaves the supercell charged. The screening part includes a correction of +0.56 eV for its periodic images, with the electrons' permittivity of 4.0 to 4.1 that our DFT code gives in r²SCAN.", "Where Mg is bonded to oxygen or fluorine, as here, its line is less sure than usual. In our tests on oxides, a second code's shifts differed from VASP's by 0.3 to 0.5 eV.", "Counted from the valence band's top, as the known error's measurements of such crystals are too, a shift tells as much of that top as of the atom's charge. Counted from the Fermi level, as most spectra are, the line would lie higher by up to that top's real distance from the conduction band. The top is r²SCAN's, whose error differs between kinds of state, so a small shift between two crystals with unlike tops may be the functional's.", "A positive shift is a higher binding energy than the reference's. The initial-state part is from the level's depth in the ground state, and the screening part is positive where the hole is screened less well than in the reference. Satellites, vibrations and surfaces are left out.", "The level's depth is from the crystal's own cell, and the screening part from two runs of the supercell with the same settings, with the hole and without. There the hole's atom is a species of its own, and the others may have softer PAW files.", "The reference was calculated at its measured structure.", "The remaining notes are on the crystal's structure and ground state.", "The gap of an oxide of Zn, Cd, In or tetravalent Sn in r²SCAN is often half the real one."], "structure": {"cell": {"a": 10.398, "b": 6.478, "c": 7.649, "beta": 132.82}, "sites": [["Mg", "2a", 0, 0, 0], ["Zn", "2a", 0.0854, 0, 0.6678], ["Zn", "2a", 0.5023, 0, 0.0019], ["Zn", "2a", 0.5832, 0, 0.6656], ["Zn", "4b", 0.2499, 0.2514, 0.4994], ["Zn", "4b", 0.3349, 0.2482, 0.167], ["O", "2a", 0.1894, 0, 0.9999], ["O", "2a", 0.2754, 0, 0.6672], ["O", "2a", 0.6926, 0, 0.0006], ["O", "2a", 0.775, 0, 0.6682], ["O", "4b", 0.0245, 0.2493, 0.166], ["O", "4b", 0.441, 0.2505, 0.5001]], "relaxed_in": "r²SCAN", "starting_structure": "an ordered model of a disordered alloy, made by putting other elements into a structure from the Materials Project or the Crystallography Open Database and relaxing it with the learned potential PET-OMat"}, "values": {"binding_energy_from_the_valence_band_top_eV": 48.03, "binding_energy_shift_eV": -1.47, "initial_state_part_eV": -3.57, "screening_part_eV": 2.1, "counted_from": "the valence band's top", "reference_counted_from": "the Fermi level"}, "ground_state": {"method": "r²SCAN", "program": "our DFT code", "energy_above_hull_meV_per_atom": 12, "magnetic_order": "none"}, "run_times": {"this_property": ["Our DFT code, r²SCAN DFPT permittivity and Born charges with their ground state (16 atoms, 100 k-points, further k-points of its own for the field's response): 2.1 min on 16 vCPUs (AMD EPYC).", "pydefect, image-charge correction: 2 s on 4 vCPUs (Intel Xeon).", "Its runs, timed or not, include those on its reference."]}}